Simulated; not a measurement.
{"formula": "CsCd(NO2)3", "space_group": "R3", "property": "large polarons", "method": {"name": "r²SCAN, by Fröhlich's model and Feynman's solution of it, from the band masses, the Born charges and the vibrations at Γ", "program": "dft", "known_error": "In our tests on six simple semiconductors and halides, the electrons' coupling lay within 20% of the value that follows from measurements in five (listed by Devreese, arXiv:cond-mat/0004497) and was half of it in CuCl (whose measured phonon we took from memory), and holes, edges of d or f bands and compounds of Pb, Bi or Po weren't tested."}, "notes": ["Masses are in electron masses, at the polar phonons' energy from each band edge, and α is the Fröhlich coupling. The model leaves out short-range forces, which can trap a carrier whatever its α.", "Here k is in the reciprocal vectors of the cell that is given.", "The remaining notes are on the crystal's structure and ground state.", "The gap in r²SCAN is typically 20 to 30% too narrow, by our tests."], "caution": "The crystal's structure or ground state is in some doubt; see the notes after the results.", "structure": {"cell": {"a": 7.731, "c": 9.396}, "sites": [["Cs", "3a", 0, 0, 0], ["Cd", "3a", 0, 0, 0.4632], ["N", "9b", 0.1776, 0.3869, 0.3056], ["O", "9b", 0.0098, 0.2348, 0.2854], ["O", "9b", 0.1042, 0.7253, 0.4077]], "relaxed_in": "r²SCAN", "starting_structure": "a measured one from the Crystallography Open Database"}, "values": {"electron_frohlich_coupling": 16.7, "electron_polaron_binding_meV": null, "electron_polaron_mass_m_e": null, "hole_frohlich_coupling": 7.29, "hole_polaron_binding_meV": null, "hole_polaron_mass_m_e": null, "mean_longitudinal_polar_phonon_meV": 28}, "ground_state": {"method": "r²SCAN", "program": "dft", "energy_above_hull_meV_per_atom": 101, "magnetic_order": "none"}, "notes_on_the_results": {"notes": ["ε∞ is 2.87 and ε₀ is 6.14, and 1/ε∞ − 1/ε₀, as a mean over directions, is 0.185. The longitudinal polar modes that screen most lie between 12 and 164 meV. One mean stands for them only roughly.", "Electrons, at a point near k = (0.87, −0.45, 0.22): the conductivity mass is 15, and α uses ⟨√m⟩² = 15. Summed over the polar modes, α is 16.71, and with a mean phonon of 28 meV the length √(ħ/2mω) is 3.0 Å. The polaron is bound by 925 meV, and its mass is 26000. With the band's anisotropy, the coupling adds to the polaron's mass, to first order, as α = 21.02 would in a round band. By direction and band, the masses run from about 6.2 to 47 or more, so one mass stands for them only roughly. The polaron's binding and mass count as no value, since so strongly coupled a carrier may well trap itself and hop, which a large polaron's model doesn't describe.", "Holes, at Γ: the conductivity mass is 1.8, and α uses ⟨√m⟩² = 2.9, over 2 bands. Summed over the polar modes, α is 7.29, and with a mean phonon of 28 meV the length √(ħ/2mω) is 6.8 Å. The polaron is bound by 244 meV, and its mass is 34. The bands' mixing, which is left out, would make the polaron heavier. By direction and band, the masses run from about 0.73 to 140 or more, so one mass stands for them only roughly. The polaron's binding and mass count as no value, since so strongly coupled a carrier may well trap itself and hop, which a large polaron's model doesn't describe. The conductivity mass and the polaron's mass are unsure, since they depend on how the band is interpolated and averaged between the calculated directions. At 0.58 Å⁻¹ from this edge the band is still within 0.01 eV of it, so these carriers' values are rough.", "Each band within 0.12 eV of an edge is calculated out to 0.4 Å⁻¹ from it, and interpolated smoothly between the calculated directions. The conductivity mass is from the carriers' mean squared speed in those bands, by Boltzmann's weights. Their kT is set to two fifths of the phonons' energy, so that a parabolic band's current would be carried at that energy.", "For the coupling and the range of masses, a band is taken as a parabola in each direction, which understates α and the polaron's mass where it flattens further out. Where it doesn't reach the phonons' energy, the parabola is fitted where it comes nearest to that, and is rough. In the coupling, a split-off band counts by its Boltzmann factor at 300 K, or is left out if it's over 0.04 eV away and flat in some direction. A polaron's mass is the conductivity mass times the factor that Feynman's whole solution gives for the ellipsoid that best fits its band.", "The remaining notes are on the crystal's structure and ground state.", "Learned potentials relaxed some other structures of this formula and put them higher, and DFT didn't calculate them, so one may still be lower."]}, "run_times": {"this_property": ["r²SCAN DFPT Γ-point phonons, permittivity and Born charges with their ground state (11 atoms, 108 k-points, further k-points of its own for the field's response): 19 s on 16 vCPUs (AMD EPYC).", "r²SCAN single point with band energies (11 atoms, 54 k-points, bands at 393 k-points): 13 s on 16 vCPUs (AMD EPYC).", "r²SCAN single point with band energies, 4 runs (11 atoms, 54 k-points): from 6 s (bands at 15 k-points) to 15 s (bands at 77 k-points) on 4 vCPUs (AMD EPYC), summing to 34 s.", "r²SCAN single point with band energies, 3 runs (11 atoms, 54 k-points): from 13 s (bands at 15 k-points) to 43 s (bands at 169 k-points) on 4 vCPUs (Intel Xeon), summing to 88 s.", "Together these used 17 vCPU-minutes."]}}